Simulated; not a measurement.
{"formula": "Ba2ZrS4", "space_group": "I4/mmm", "property": "an insulator's quasiparticle gap, with spin–orbit coupling", "method": {"name": "G₀W₀ with spin–orbit coupling, starting from the crystal as relaxed in r²SCAN+rVV10", "program": "dft", "run_in": "G₀W₀ with spin–orbit coupling", "as_run": ["G₀W₀ from r²SCAN, by the DFT code, on the structure that r²SCAN+rVV10 relaxed in the DFT code, with the screening's full dependence on frequency and without phonons. Each band edge is then moved as spin–orbit coupling moves it in r²SCAN."], "by_quantity": ["band gap, least direct gap: G₀W₀ from r²SCAN, plus r²SCAN's shift by spin–orbit coupling"], "in_general": "One step of many-body perturbation theory corrects the band edges, usually r²SCAN's. With elements beyond Ni, each then moves as spin–orbit coupling moves it in r²SCAN. Excitons and phonons are left out. On 23 heavy-atom crystals it missed measured gaps by 0.2 eV on average and 0.9 at worst, mostly too wide. Beyond those, CsF's was 0.8 too narrow. Copper's filled d levels make gaps about 1 eV too narrow, probably partly because our basis is incomplete. The DFT code calculates the quasiparticle levels, and r²SCAN's with and without the coupling. Our own scripts extrapolate the first in plane waves and k-points, interpolate them onto the crystal's denser bands, and add the coupling's effect.", "caveats": ["No parameter was fitted to measurement, but r²SCAN is G₀W₀'s usual start here because it came nearest to measured gaps in tests, which may have included this crystal."]}, "notes": ["G₀W₀ from r²SCAN, by the DFT code, on the structure that r²SCAN+rVV10 relaxed in the DFT code, with the screening's full dependence on frequency and without phonons. Each band edge is then moved as spin–orbit coupling moves it in r²SCAN."], "caution": "Some of these results are doubtful; see the notes after them.", "structure": {"cell": {"a": 4.959, "c": 15.761}, "sites": [["Ba", "4e", 0, 0, 0.3582], ["Zr", "2a", 0, 0, 0], ["S", "4c", 0, 0.5, 0], ["S", "4e", 0, 0, 0.1636]], "relaxed_in": "r²SCAN+rVV10", "starting_structure": "a calculated one from the Materials Project"}, "values": {"band_gap_by_G₀W₀_plus_r²SCAN's_shift_by_spin–orbit_coupling_in_eV": 1.77, "least_direct_gap_by_G₀W₀_plus_r²SCAN's_shift_by_spin–orbit_coupling_in_eV": 1.92, "excess_of_the_least_direct_gap_over_the_band_gap_by_G₀W₀_plus_r²SCAN's_shift_by_spin–orbit_coupling_in_eV": 0.15}, "notes_on_the_results": {"notes": ["Band gap in G₀W₀, with spin–orbit coupling: 1.77 eV, indirect, from the zone-boundary point k = (0.5, 0.5, 0) to Γ. The least direct gap is 1.92 eV, at Γ. Here k is in the reciprocal axes of the conventional cell. Without the coupling the band gap is 1.77 eV. The steps and the error that follow are of that gap.", "In r²SCAN without rVV10, G₀W₀'s two edge states lie 0.90 eV apart. With bare exact exchange in place of r²SCAN's exchange and correlation they would lie 7.9 eV apart, so screening takes back 6.2 eV. The quasiparticles' weights Z are 0.74 at the top and 0.77 at the bottom.", "Convergence: 75 k-points, with the screening and the empty bands cut off at 100 eV, give an unconverged 1.72 eV. Extrapolating the mesh, from 32 and 75 points, changes that by +0.02 eV. Extrapolating the basis, by runs with harder PAW files and cutoffs of up to 260 eV on a coarser mesh, and by a remainder that is fitted to higher cutoffs in small cells, changes it by +0.03 eV. An edge lies between the mesh's points, where the correction is interpolated. The numerical error is about ±0.07 eV, mostly from the basis."], "on_the_method": {"caveats": ["An edge lies between the mesh's points, where the correction is interpolated. The numerical error is about ±0.07 eV, mostly from the basis."], "uncertainty_of_the_calculation": {"band gap": "0.07 eV"}}}, "run_times": {"this_calculation": ["G₀W₀@r²SCAN quasiparticle energies with their ground state, 4 runs (7 atoms): from 18 s (16 k-points, 468 bands, 100 eV screening cutoff) to 72 s (16 k-points, 961 bands, 165 eV screening cutoff) on 4 vCPUs (Intel Xeon), summing to 2.4 min.", "G₀W₀@r²SCAN quasiparticle energies with their ground state, 2 runs (7 atoms): 14 s (75 k-points, 468 bands, 100 eV screening cutoff) and 59 s (16 k-points, 1,873 bands, 260 eV screening cutoff) on 16 vCPUs.", "r²SCAN+rVV10 single point with band energies (7 atoms, 147 k-points, bands at 13 k-points): 8 s on 4 vCPUs (Intel Xeon).", "r²SCAN single point, 2 runs (7 atoms): 6 s (75 k-points) and 11 s (243 k-points) on 4 vCPUs (AMD EPYC).", "r²SCAN single point with band energies, 2 runs (7 atoms, 147 k-points): 9 s (bands at 7 k-points) and 12 s (bands at 66 k-points) on 4 vCPUs (AMD EPYC).", "r²SCAN+SOC single point with band energies (7 atoms, 72 k-points, with a search for the band edges over many further k-points): 21 s on 16 vCPUs (Intel Xeon).", "Together these used 38 vCPU-minutes."]}}